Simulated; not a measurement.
{"formula": "FePdGa2", "space_group": "P4/mmm", "property": "electric field gradients and quadrupole couplings", "method": {"name": "r²SCAN", "program": "dft", "known_error": "In our tests on 74 crystals, none a known magnet or with a U, 83 quadrupole couplings lay typically 10% from the measured ones, but small ones can be far off, and in four salts with nearly degenerate d orbitals Fe's Mössbauer splittings were mostly 1.6 to 3 times too large."}, "notes": ["The gradients are for atoms at rest. Vzz is the tensor's principal value of largest size. A coupling is the size of eQVzz/h, for the isotope's tabulated quadrupole moment Q (Stone, IAEA, INDC(NDS)-0833, 2021).", "The gradients are those of the magnetic state, whose order, uneven filling of the orbitals or slight distortion can give a site a gradient or an asymmetry that the structure's symmetry forbids. Where it makes a site's atoms differ, the largest is given. An NQR line leaves out the hyperfine field of that order, which would split it.", "The remaining notes are on the crystal's structure and ground state.", "r²SCAN puts the magnetic metals Cr, Fe and Co too low in energy beside many of their compounds, so one that has been made can seem unstable, most of all where that element is among its competing phases.", "r²SCAN can give a metal moments that are too large, or that the real one lacks, and can choose the wrong order."], "caution": "Some of these results are doubtful; see the notes after them.", "values": {"sites": {"Fe": {"Vzz_1e21_V_per_m2": 3.86, "asymmetry": 0.0}, "Pd": {"Vzz_1e21_V_per_m2": null}, "Ga": {"Vzz_1e21_V_per_m2": 0.78, "asymmetry": 0.0, "Vzz_axis": "along c (towards a neighbouring Ga)", "isotope": "69Ga", "quadrupole_coupling_size_MHz": 3.23, "highest_NQR_line_MHz": 1.62}}}, "structure": {"cell": {"a": 2.963, "c": 6.117}, "sites": [["Fe", "1a", 0, 0, 0], ["Pd", "1b", 0, 0, 0.5], ["Ga", "2h", 0.5, 0.5, 0.2276]], "relaxed_in": "r²SCAN", "starting_structure": "a calculated one from the Alexandria database"}, "ground_state": {"method": "r²SCAN", "program": "dft", "energy_above_hull_meV_per_atom": 98, "magnetic_order": "antiferromagnetic"}, "notes_on_the_results": {"notes": ["In 10²¹ V/m², Vzz comes out as +0.03 (asymmetry 0.00) at Pd. That isn't given as a value, since it changes much with the k-points.", "By Löwdin's projections, Ga's p orbital along the axis of Vzz holds 0.78 electrons, and the two across it 0.79 each on average. These counts move charge from anions to cations, so they compare only between sites with like neighbours, and to about 0.03 electron. In our tests an imbalance of under 0.2 electron followed the gradient poorly.", "At Fe, a coarser mesh of k-points may change the gradient by up to a quarter, or by 0.04 × 10²¹ V/m² where it is small."]}, "run_times": {"this_property": ["r²SCAN single point with electric field gradients, 2 runs (8 atoms, spin-polarised): 23 s (1,694 k-points) and 34 s (3,528 k-points) on 16 vCPUs (AMD EPYC).", "r²SCAN single point (8 atoms, 810 k-points, spin-polarised): 42 s on 4 vCPUs (AMD EPYC).", "Together these used 18 vCPU-minutes."]}}